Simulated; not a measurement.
{"formula": "RbCdAuS2", "space_group": "Pcca", "property": "electronic permittivity and Born charges", "method": {"name": "HSE06 perturbation theory, with the ions held, on the structure from r²SCAN+rVV10", "program": "dft", "known_error": "In our tests of HSE06 on 19 crystals without moments, the electronic permittivity was typically 2% from the measured one, and at worst 35% too low."}, "notes": ["The indices and the reflectance, at normal incidence, hold well below the gap and above the vibrations, and the polarisability is by Clausius and Mossotti's relation. A single permittivity is a mean over directions, and the single index and the reflectance follow from the mean electronic permittivity. The principal indices are listed lowest first, and the birefringence is their spread.", "Tensors have x along a and y in the plane of a and b, and a Born tensor is that of the atom at its site's listed position, with a row for each direction of the field.", "The structure's stability wasn't tested in HSE06.", "The values leave out spin–orbit coupling.", "The remaining notes are on the crystal's structure and ground state.", "The gap in r²SCAN+rVV10 is typically 20 to 30% too narrow, by our tests."], "caution": "Some of these results are doubtful; see the notes after them.", "values": {"electronic_permittivity": 4.5, "refractive_index": 2.12, "principal_refractive_indices": [1.971, 2.182, 2.206], "birefringence": 0.235, "reflectance_below_the_gap": 0.129, "electronic_polarisability_Å3_per_formula_unit": 17.1, "electronic_permittivity_tensor": [[3.88, 0, 0], [0, 4.87, 0], [0, 0, 4.76]], "born_charges_e": [{"site": "Rb", "mean": 1.38, "tensor": [[1.7, 0, -0.07], [0, 1.3, 0], [-0.02, 0, 1.13]]}, {"site": "Cd", "mean": 2.01, "tensor": [[1.13, -0.02, 0], [0, 2.21, 0], [0, 0, 2.69]]}, {"site": "Au", "mean": 0.16, "tensor": [[0.16, -0.61, 0], [-0.98, 0.38, 0], [0, 0, -0.06]]}, {"site": "S", "mean": -1.77, "tensor": [[-1.49, -0.01, 0.05], [0.16, -1.94, -0.01], [0.06, -0.02, -1.88]]}]}, "structure": {"cell": {"a": 13.787, "b": 5.622, "c": 6.868}, "sites": [["Rb", "4c", 0, 0.2866, 0.25], ["Cd", "4d", 0.25, 0, 0.0903], ["Au", "4e", 0.25, 0.5, 0.3461], ["S", "8f", 0.1343, 0.2019, 0.8418]], "relaxed_in": "r²SCAN+rVV10", "starting_structure": "a measured one from the Crystallography Open Database"}, "ground_state": {"method": "r²SCAN+rVV10", "program": "dft", "energy_above_hull_meV_per_atom": 3, "magnetic_order": "none"}, "notes_on_the_results": {"notes": ["Those differ slightly, which adds to the error of any difference between the runs, and can by itself fail a check.", "The field's k-mesh was a little too coarse. So HSE06's response is corrected by two thirds of the change that r²SCAN shows from that mesh to a converged one, since HSE06's electronic permittivity changed by about that share in our tests. Uncorrected, the mean electronic permittivity is 4.43."]}, "run_times": {"this_property": ["HSE06 single point (20 atoms, 8 k-points): 33 s on 16 vCPUs (Intel Xeon).", "HSE06 DFPT permittivity and Born charges with their ground state (20 atoms, 8 k-points): 18 min on 32 vCPUs (Intel Xeon).", "r²SCAN DFPT permittivity and Born charges with their ground state (20 atoms, 8 k-points): 2.8 min on 16 vCPUs (Intel Xeon).", "r²SCAN DFPT permittivity and Born charges with their ground state (20 atoms, 36 k-points, further k-points of its own for the field's response): 49 s on 16 vCPUs (AMD EPYC).", "Together these used 11 vCPU-hours."]}}